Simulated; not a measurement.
{"formula": "NiCu", "space_group": "P4/mmm", "property": "thermal expansion", "method": {"name": "the quasi-harmonic approximation to first order (Grüneisen's relation), by finite displacements in r²SCAN", "program": "The DFT code for the forces and stresses, with our own scripts for the phonons and their sums", "known_error": "In our test of r²SCAN on 24 metals, mostly elements, the mean coefficient near 300 K was typically 10% from the measured one, and nine in ten were within 27%, while along an axis r²SCAN and PBEsol differed by up to 7 × 10⁻⁶/K in seven metals, and by 17 in a layered one."}, "notes": ["The phonons are frozen waves at 2 special wavevectors, in supercells of up to 8 atoms, with the crystal pulled and pushed by up to 0.8%.", "The wavevectors were chosen by the learned potential PET-OMat, which gives 14.0 × 10⁻⁶/K for the mean coefficient, on a structure that the potential relaxed and DFT didn't. In our tests such a set typically missed a denser one's mean coefficient by 1%, and one time in ten by 4%, and an axis by three times as much.", "The modes and the stiffness are kept as at 0 K, so above 300 K a real crystal's coefficient usually rises further than these do.", "The full quasi-harmonic approximation, which lets the crystal soften as it swells, is no surer than the first order. Here the full approximation takes each frequency as a straight line in the strain. In our test on seven cubic crystals, a fifth to a third of its rise over the first-order value came from that simplification.", "In our test, a finer set of wavevectors typically moved the Grüneisen parameter of a group of modes by under 0.1, but by up to 0.4, and its mean frequency by up to 6%.", "The listed modes are at the volume of 0 K, and their Grüneisen parameters are for pressure from all sides. A single mode's is less sure than a group's, above all at a low frequency.", "In a metal the axes are much less sure than their mean.", "Left out are defects, melting and other changes of phase, and any anharmonicity beyond the modes' shift with strain.", "The spins are held in their order of 0 K at every temperature, so the change of volume as that order is lost, as in Invar, is left out too, as is their heat capacity.", "In our test the first-order coefficient in plain r²SCAN was 15% too low for Ti, and 11% for Cu.", "Heat's excitation of an ion's low-lying d or f levels isn't calculated, so where such levels are unequally filled the axes can be far off.", "In our test of r²SCAN on magnetic metals, the mean coefficient was 1% too high for Fe, 18% too high for Co, 19% too low for Ni (against values from memory), and 2.4 times the measured one for Cr, which is near its Néel point.", "A mean coefficient is over the directions, and at one temperature unless a range is named. The bulk moduli are Reuss's bound. Those at 0 and 300 K are the static lattice's at those temperatures' volumes, so they have only the softening that comes from swelling. The modes are grouped by frequency, and their Grüneisen parameters are weighted by heat capacity. Those, the thermal pressures and any compliances are at the volume of 0 K with zero-point motion, and the mean coefficient is the thermal pressure over three times the modulus there.", "Wavevectors q are in the reciprocal axes of the conventional cell."], "caution": "Some of these results are doubtful; see the notes after them.", "values": {"mean_linear_expansion_at_300_K_1e-6_per_K": 13.0, "expansion_by_axis_at_300_K_1e-6_per_K": {"a": 11.7, "b": 11.7, "c": 15.7}, "thermal_pressure_by_axis_at_300_K_MPa_per_K": {"a": 7.1, "b": 7.1, "c": 7.4}, "compliances_at_0_K_per_TPa": {"S11 + S12": 6.48, "S13": -4.66, "S33": 11.1}, "mean_linear_expansion_by_temperature_1e-6_per_K": {"100 K": 7.6, "200 K": 11.8, "300 K": 13.0, "400 K": 13.5, "500 K": 13.8, "700 K": 14.2, "1000 K": 14.6, "1300 K": null}, "mean_linear_expansion_from_300_to_1000_K_1e-6_per_K": 14.0, "fully_quasi_harmonic_expansion_at_300_K_1e-6_per_K": 14.0, "electrons_part_of_expansion_1e-6_per_K": 0.3, "mean_gruneisen_parameter_at_300_K": 2.0, "mean_frequency_by_third_of_the_modes_cm-1": {"lowest": 129, "middle": 190, "highest": 250}, "gruneisen_parameter_by_third_of_the_modes": {"lowest": 1.8, "middle": 2.0, "highest": 2.3}, "part_of_mean_expansion_by_third_of_the_modes_1e-6_per_K": {"lowest": 3.9, "middle": 4.3, "highest": 4.6}, "thermal_pressure_at_300_K_MPa_per_K": 7.2, "zero_point_swelling_percent_of_volume": 0.58, "volume_at_300_K_Å3_per_atom": 11.04, "density_at_300_K_g_per_cm3": 9.19, "static_bulk_modulus_GPa": 190, "bulk_modulus_at_0_K_GPa": 185, "bulk_modulus_at_300_K_GPa": 179, "heat_capacity_at_constant_pressure_at_300_K_J_per_K_mol_atoms": 24.5, "specific_heat_at_300_K_J_per_g_K": 0.401, "electrons_part_of_heat_capacity_J_per_K_mol_atoms": 0.8, "calculated_wavevectors": [{"at": "q = (1/4, 0, 1/4)", "percent_of_zone": 50.0, "modes_as_cm-1_and_gruneisen_parameter": [[91, 1.7], [92, 1.6], [171, 1.78], [197, 2.07], [211, 2.22], [266, 2.23]]}, {"at": "q = (1/2, 1/4, 1/4)", "percent_of_zone": 50.0, "modes_as_cm-1_and_gruneisen_parameter": [[162, 2.1], [173, 1.86], [196, 2.05], [196, 2.1], [256, 2.44], [266, 2.19]]}]}, "measured": ["Measured on Cu0.5Ni0.5 (alloy, Fm-3m): heat capacity 24 J/(mol K) (nominal 50/50 alloy)."], "structure": {"cell": {"a": 2.484, "c": 3.531}, "sites": [["Ni", "1a", 0, 0, 0], ["Cu", "1d", 0.5, 0.5, 0.5]], "relaxed_in": "r²SCAN", "starting_structure": "an ordered model of a disordered alloy, made by putting other elements into a structure from the Materials Project or the Crystallography Open Database and relaxing it with the learned potential PET-OMat"}, "ground_state": {"method": "r²SCAN", "program": "dft", "energy_above_hull_meV_per_atom": 80, "magnetic_order": "ferromagnetic"}, "notes_on_the_results": {"notes": ["By 1300 K its length along an axis has changed by over 1.7%, beyond which this first-order theory isn't trusted. At face value, and if the crystal stays solid, its mean coefficient is 14.9 × 10⁻⁶/K at 1300 K, which isn't counted as a result.", "No mode at these wavevectors has a negative Grüneisen parameter.", "In DFT the crystal has no imaginary mode at the wavevectors that were calculated for these numbers, near the volume that zero-point motion gives it. The electrons are smeared by 0.25 eV, which can hide an instability that comes from states near the Fermi level. The crystal is stable throughout the zone in the learned potential PET-OMat, on a structure that the potential relaxed and DFT didn't.", "A separate calculation of its harmonic spectrum, by frozen waves, found no imaginary mode at its own wavevectors.", "The remaining notes are on the crystal's structure and ground state.", "Another structure of this formula, one from the Materials Project in space group R-3m, lies 41 meV per atom below the crystal.", "DFT often gives a metal weak moments that the real one lacks, so this one's may not be real."]}, "run_times": {"this_property": ["The learned potential PET-OMat, relaxation, and quasi-harmonic phonons in supercells (2-atom unit cell): 46 s on 4 vCPUs (AMD EPYC).", "r²SCAN single point, 10 runs (2 atoms, 10,108 k-points, spin-polarised): 32 to 43 s each on 4 vCPUs (AMD EPYC), summing to 6.7 min.", "r²SCAN single point, 16 runs (8 atoms, spin-polarised): from 21 s (324 k-points) to 34 s (336 k-points) on 16 vCPUs (AMD EPYC), summing to 7.5 min.", "Together these used 2.5 vCPU-hours."]}}